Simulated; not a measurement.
{"formula": "Cu2MgSnTe4", "space_group": "I-42m", "property": "point defect", "of": {"defect": "Sn vacancy"}, "method": {"name": "HSE06 supercell at one k-point, with the atoms held where r²SCAN+rVV10 left them after a search in PBEsol, and corrected for its size", "program": "VASP 6.6.1, with our DFT code for the band gap and the permittivities, and pydefect 0.10.1 for the correction", "known_error": "This sort of defect wasn't checked systematically, but donors' levels deeper than 0.1 eV were 0.3 eV from measured ones on average, and anion vacancies' 0.5 eV."}, "notes": ["The remaining notes are on the crystal's structure and ground state.", "The ground state's two gaps alone don't show whether spin–orbit coupling has inverted the bands.", "r²SCAN+rVV10 puts Cu's and Ag's filled d levels too high, so such a compound's gap is typically 0.6 to 1.1 eV too narrow, and can close.", "With spin–orbit coupling a gap in r²SCAN+rVV10 is usually too narrow, unless the bands are inverted, so it needn't be nearer the real one than the gap without."], "caution": "Some of these results are doubtful; see the notes after them.", "values": {"host_band_gap_eV": 0.93}, "structure": {"cell": {"a": 6.197, "c": 12.299}, "sites": [["Cu", "4d", 0, 0.5, 0.25], ["Mg", "2a", 0, 0, 0], ["Sn", "2b", 0, 0, 0.5], ["Te", "8i", 0.2497, 0.2497, 0.1405]], "relaxed_in": "r²SCAN+rVV10", "starting_structure": "a calculated one from the Open Quantum Materials Database"}, "ground_state": {"method": "r²SCAN+rVV10", "program": "our DFT code", "energy_above_hull_meV_per_atom": 28, "magnetic_order": "none"}, "notes_on_the_results": {"notes": ["Charges from +2 to −4 were calculated, in a supercell of 48 atoms whose images lie 11.6 Å apart. There, at one mean-value k-point, away from Γ, VASP relaxed 32 defect structures with PBEsol, and then, with r²SCAN+rVV10, the best at each charge that the defect held. A relaxation stops, often at its first step in the second functional, once it is predicted to gain under 4 meV more in the first or 8 meV in the second, and that gain is counted. One that runs out of steps may have up to 50 meV left. The size correction (after Kumagai and Oba) uses a static permittivity of 11.1 to 12.1 by axis, from our DFT code's perturbation theory with r²SCAN. That functional gives this crystal a direct gap of only 0.41 eV, so the permittivity is a rough one, from a coarse k-mesh that avoids the points of high symmetry.", "VASP then ran HSE06 on six of the defect's structures and on the perfect cell, with the atoms held. Those are the states that were stable in r²SCAN or might become so, and the hybrid hasn't tested any other charge. The valence-band top is the perfect cell's highest level, moved by r²SCAN's step from its k-point to the true top, and the gap of 0.9 eV is HSE06's by our DFT code. These values leave out spin–orbit coupling, which narrows the ground state's gap by 0.16 eV.", "The study in r²SCAN has these doubts. The closed shell at a charge of 0 came out unstable beside a stable open one, from whose structure it wasn't started. So a lower form or spin of it may have been missed, and its energy and levels aren't settled. That charge may be the lowest in mid-gap, so the energy there isn't settled. With the Fermi level at the conduction-band bottom, Mg on Sn's site and a distant vacancy of Mg together cost 1.8 eV less, so there this vacancy may turn into such a pair. The closed shell at a charge of −4 didn't come out stable, but may be, since in r²SCAN the size correction and the valence-band top's move to HSE06's come to over two thirds of its level's height. The hybrid ran only on its structures, so a level beside a charge of 0 isn't settled here either.", "As the Fermi level rises through the gap, the defect's charge seems to go from +2 to +1, then −1, then −2. (+2/+1) lies 0.26 eV above the valence-band top and 0.67 eV below the conduction-band bottom. (+1/−1) isn't settled, and came out 0.50 eV above the valence-band top and 0.44 eV below the conduction-band bottom. It takes more than one electron at once, but there the charge 0 lies 0.07 eV higher, so near that a negative U isn't shown. (−1/−2) lies 0.70 eV above the valence-band top and 0.23 eV below the conduction-band bottom.", "Counting from the valence-band top, the study from r²SCAN+rVV10's energies, in the same gap, has (+2/+1) at 0.32 eV; (+1/−2) at 0.47 eV; (−2/−3) at 0.78 eV. Not all of that study's levels are settled.", "At a charge of −2, with two unpaired electrons and 47% of the atoms' spin on three Te, its 4 nearest Te (at first 2.79 Å away) move about 0.25 Å inwards. At a charge of −1, with one unpaired electron and 40% of the atoms' spin on one Te, one Te atom nearby moves 1.1 Å towards the site, and then has 1 Cu at 2.53 Å, 1 Mg at 2.81 Å and 1 Te at 3.03 Å. At a charge of +1, with one unpaired electron and 76% of the atoms' spin on four Te, one Te atom nearby moves 2.8 Å, into the empty site, and then has 3 Te at 2.92 Å. At a charge of +2, one Te atom nearby moves 2.6 Å, into the empty site, and then has 3 Te at 2.86 Å.", "At a charge of −2 at least one starting structure didn't settle, or rearranged the whole cell, and is left out. At a charge of −2 or above, the vacancy's holes can bond the anions around it in many ways. So further starting structures brought those anions together, or moved one towards the empty site. The most promising new structures, if any, were also relaxed in r²SCAN+rVV10, and count where it finds them clearly lower. A still lower one isn't ruled out. That near the valence-band top, and at so high a charge, (+2/+1) may not lie in the gap at all, given the error of the correction for the cell's size. That near the conduction-band bottom, and at so high a charge, (−1/−2) may not lie in the gap at all, given the error of the correction for the cell's size.", "Each charge's spin was chosen at a k-point that splits degenerate levels, and in PBEsol unless another came close there, so a higher one may be the true one. At a charge of +1 and +2 it has in effect become Te on Sn's site beside a vacancy of Te. No barrier to that change was calculated, so a plain vacancy may persist, with other levels. Only the nearest neighbours are listed, so longer bonds may be left out."]}, "run_times": {"this_property": ["Our DFT code, r²SCAN single point, 2 runs (8 atoms): 11 s (144 k-points) and 16 s (36 k-points) on 4 vCPUs (AMD EPYC).", "Our DFT code, r²SCAN single point with band energies, 3 runs (8 atoms): from 10 s (75 k-points, bands at 4 k-points) to 23 s (5×5×5 k-mesh, bands at 61 k-points) on 4 vCPUs (AMD EPYC), summing to 47 s.", "Our DFT code, HSE06 single point with band energies (8 atoms, 75 k-points, bands at 2 k-points): 76 s on 16 vCPUs (AMD EPYC).", "Our DFT code, HSE06 single point (8 atoms, 75 k-points): 31 s on 16 vCPUs (AMD EPYC).", "Our DFT code, r²SCAN DFPT permittivity and Born charges with their ground state (8 atoms, 32 k-points): 6.8 min on 4 vCPUs (AMD EPYC).", "Our DFT code, r²SCAN DFPT Γ-point phonons with their ground state (8 atoms, 32 k-points): 30 min on 4 vCPUs (AMD EPYC).", "pydefect, finite-size charge corrections, 35 runs: 2 to 4 s each on 4 vCPUs, summing to 83 s.", "Its runs, timed or not, include those on the perfect crystal, and the semilocal search for the defect's structures."]}}